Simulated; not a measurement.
{"material": "A free film of monoclinic (P2₁/c) Hf0.5Zr0.5O2 with (110) faces, 8 layers of cations thick, in a 2×1 cell, at its crystal's own lattice, bare", "series": ["A free film of monoclinic (P2₁/c) Hf0.5Zr0.5O2 with (110) faces, 8 layers of cations thick, at its crystal's own lattice, bare. What changes is the cell, in which a larger one allows more reconstructions.", "A free film of a compound in the phase monoclinic (P2₁/c) with (110) faces, 8 layers of cations thick, in a 2×1 cell, at its crystal's own lattice, bare. What changes is the compound."], "method": "Plane-wave PAW DFT in VASP 6.6.1, with static nuclei and a 600 eV cutoff, on a neutral periodic film of Zr16Hf16O64 with 14 Å of vacuum and a dipole correction. It was cut from the crystal's r²SCAN+rVV10 structure (indexed on a cell of 5.109, 5.208 and 5.269 Å at 90.0°, 99.2° and 90.0°), with a face of 10.539 × 7.295 Å at 96.4°. Hf and Zr fill alternate planes, which cross the film. Energies are on a 1×1 k-mesh that is shifted off Γ. Levels are on a 1×2 one with Γ, which can miss a band's edge, and so are HSE06's energies, as differences from r²SCAN+rVV10's. One-shot HSE06 is HSE06's energy and levels on r²SCAN+rVV10's orbitals, without self-consistency. There is no vibrational energy, substrate or electrode. The learned potential PET-MAD, with an electrostatic term of ours, relaxed 1834 arrangements of a face on 3 cuts of the crystal, with the inside held, and then 33 whole films. With its steps, r²SCAN+rVV10 relaxed 3 structures, and this is the lowest that keeps the phase. The others ended +0.43 and +0.62 eV from it. No larger cell was searched, and no other phase unless the film fell into it. Every atom was free, with no symmetry. The other functionals' values are single points on that structure and on its crystal's. By our own marks, a film keeps its phase if at most a twentieth of its middle layers' bonds break, as few are new, and as vectors they lie within 0.42 Å of the crystal's on average. A bond that moves by over 1.2 Å counts as broken.", "known_errors": ["r²SCAN+rVV10's bare surface energies, as means over Wulff shapes, against 17 measured on oxides, nearly all by calorimetry on powders: 28% off on average (our mark is 25%), and 7 are too large in size; the changes between them are 79% off (mark 50%), and 37 of 49 go the right way. This missed our marks. The measurements disagree too: monoclinic ZrO2 has 3.45 J/m² by its heat of solution (Radha et al., 2009), and 1.93 by that of adsorbing water (Drazin and Castro, 2015).", "r²SCAN+rVV10's shifts of the outer atoms, against 18 from diffraction on TiO2, Al2O3, MgO and ZnO: 64% off on average (our mark is 40%), and 12 are too large in size; 16 of 18 have the right sign. This missed our marks.", "The crystals' ionisation energies in HSE06, one-shot or self-consistent, against 9 from photoemission on oxides and GaN: 7% off on average (our mark is 10%), and 3 are too large in size; the changes between them are 71% off (mark 50%), and 24 of 27 go the right way. This missed our marks.", "A search with twice the effort, from another seed, found a lower form, by over 0.02 J/m², in 0 of 40 bare films that keep their phase. The largest gain was 0.00 J/m², or 0% of their mean surface energy.", "The records give the forms so found, but a film with no such start may have missed as much.", "In PBEsol, Quantum ESPRESSO's energies for each area differ from VASP's by 1.1% on average, in 82 of our bare films.", "On average over the 306 of our bare Hf0.5Zr0.5O2 films that had both, one-shot HSE06 differs from self-consistent HSE06 by 0.2% in the energy for each area, +0.05 eV (+0.6%) in the ionisation energy and +0.13 eV (+2.4%) in the gap."], "thickness_at_the_crystal's_density_nm": 1.45, "r²SCAN+rVV10_phase": "Of the 156 bonds that its middle has as cut, it has broken 0, and it has made 0 new. As vectors they lie 0.10 Å from the crystal's. The coordination there is 6.7. So it keeps its phase.", "energies": {"about": "The film's energy over that of its crystal, for the area of its two faces, so it's their mean.", "surface_energy_J_per_m2": {"r²SCAN+rVV10": 1.804, "r²SCAN": 1.575, "PBEsol": 1.45, "LDA": 1.639, "one-shot HSE06": 1.442, "spread_as_percent_of_the_main_value": 20}, "the_compound's_usual_phase": "monoclinic (P2₁/c)", "the_film's_energy_over_that_phase's_crystal_meV_per_cation": {"r²SCAN+rVV10": 538.0, "r²SCAN": 469.8, "PBEsol": 432.3, "LDA": 488.7, "one-shot HSE06": 429.9}, "its_own_crystal's_part_of_that_meV_per_cation": {"r²SCAN+rVV10": 0.4, "r²SCAN": 0.3, "PBEsol": 0.1, "LDA": 0.3, "one-shot HSE06": 0.1}}, "r²SCAN+rVV10_stress": {"about": "The film's stress beyond its crystal's, as the mean of its two faces. It's positive where a face would shrink, and x is along the cell's first axis.", "surface_stress_N_per_m": {"xx": -2.57, "yy": 1.61, "xy": 0.22}}, "levels_eV": {"the_top's_vacuum_over_the_bottom's": {"r²SCAN+rVV10": -0.05, "r²SCAN": -0.05, "PBEsol": -0.04, "LDA": -0.02}, "about_the_edges": "Against the vacuum beside each face. The film's own edges are its last filled and first empty levels, wherever in the film they lie. The crystal's edges are those of the bulk, placed by the mean potential at the middle layers' cations, so they leave out surface states and confinement.", "the_film's_own_edges": {"r²SCAN+rVV10": {"top": {"ionisation_energy": 5.93, "electron_affinity": 1.8}, "bottom": {"ionisation_energy": 5.97, "electron_affinity": 1.84}, "gap": 4.13}, "one-shot HSE06": {"top": {"ionisation_energy": 6.67, "electron_affinity": 1.44}, "bottom": {"ionisation_energy": 6.72, "electron_affinity": 1.49}, "gap": 5.23}}, "the_crystal's_edges": {"r²SCAN+rVV10": {"top": {"ionisation_energy": 6.11, "electron_affinity": 1.79}, "bottom": {"ionisation_energy": 6.16, "electron_affinity": 1.83}, "gap": 4.32}, "one-shot HSE06": {"top": {"ionisation_energy": 6.84, "electron_affinity": 1.34}, "bottom": {"ionisation_energy": 6.89, "electron_affinity": 1.38}, "gap": 5.5}}}, "r²SCAN+rVV10_structure": {"about": "Coordinations are Hoppe's effective ones, with their weighted bond lengths. An anion's charge is Bader's, with its hydrogens'. A face's anions are those down to 1.2 Å under its outer layer of cations.", "space_group_within_0.05_A": "P1", "its_cut_leaves_two_like_faces": true, "the_crystal": {"coordination": 6.7, "bond_A": 2.134, "bader_charge_e": 2.66, "anions": ["8 O on 3 cations at 2.09 Å, -1.31 e", "8 O on 4 cations at 2.20 Å, -1.36 e"]}, "layers_of_cations_from_the_top": {"coordination": [5.3, 6.5, 6.7, 6.7, 6.7, 6.7, 6.5, 5.3], "bond_A": [2.072, 2.129, 2.125, 2.131, 2.131, 2.125, 2.129, 2.07], "bader_charge_e": [2.58, 2.64, 2.66, 2.66, 2.66, 2.66, 2.64, 2.59]}, "spacings_between_them_A": [1.268, 2.264, 1.431, 2.175, 1.432, 2.268, 1.259], "their_changes_from_the_crystal's_percent": [-16.2, 7.3, -5.3, 3.1, -5.3, 7.4, -16.7], "each_face's_anions_and_any_foreign_ones_inside": {"top": ["2 O on 2 cations at 1.99 Å, -1.24 e", "8 O on 3 cations at 2.11 Å, -1.31 e"], "bottom": ["2 O on 2 cations at 1.98 Å, -1.25 e", "8 O on 3 cations at 2.11 Å, -1.31 e"]}, "cell_A": [[10.539, 0.0, 0.0], [-0.817, 7.249, 0.0], [0.0, 0.0, 27.0]], "fractional_positions": {"O": "0.6839 0.5166 0.7402; 0.1839 0.5166 0.7402; 0.9462 0.5320 0.7380; 0.4462 0.5320 0.7379; 0.7482 0.9241 0.7354; 0.2482 0.9241 0.7354; 0.0095 0.0167 0.7274; 0.5095 0.0167 0.7274; 0.8791 0.2575 0.6848; 0.3791 0.2575 0.6848; 0.1360 0.3207 0.6649; 0.6360 0.3207 0.6649; 0.9479 0.7430 0.6624; 0.4479 0.7430 0.6624; 0.1946 0.7311 0.6582; 0.6946 0.7311 0.6582; 0.7363 0.0345 0.6090; 0.2363 0.0345 0.6090; 0.9879 0.0477 0.6058; 0.4879 0.0477 0.6058; 0.8056 0.4447 0.6034; 0.3056 0.4447 0.6034; 0.0624 0.5271 0.5809; 0.5624 0.5271 0.5809; 0.9149 0.7669 0.5539; 0.4149 0.7669 0.5539; 0.1719 0.8537 0.5315; 0.6719 0.8537 0.5315; 0.9910 0.2449 0.5265; 0.4910 0.2449 0.5265; 0.2422 0.2522 0.5250; 0.7422 0.2522 0.5250; 0.7770 0.5529 0.4742; 0.2770 0.5529 0.4742; 0.0281 0.5608 0.4725; 0.5281 0.5608 0.4725; 0.8497 0.9536 0.4692; 0.3497 0.9536 0.4692; 0.1069 0.0438 0.4461; 0.6069 0.0438 0.4461; 0.9601 0.2842 0.4182; 0.4601 0.2842 0.4182; 0.2163 0.3633 0.3970; 0.7163 0.3633 0.3970; 0.0311 0.7586 0.3935; 0.5311 0.7586 0.3935; 0.2825 0.7702 0.3905; 0.7825 0.7702 0.3905; 0.8242 0.0741 0.3415; 0.3242 0.0741 0.3415; 0.0717 0.0630 0.3373; 0.5717 0.0630 0.3373; 0.8847 0.4898 0.3347; 0.3847 0.4898 0.3347; 0.1405 0.5528 0.3144; 0.6405 0.5528 0.3144; 0.0149 0.7980 0.2730; 0.5149 0.7980 0.2730; 0.2757 0.8768 0.2651; 0.7757 0.8768 0.2651; 0.0712 0.2745 0.2617; 0.5712 0.2745 0.2617; 0.3351 0.2871 0.2598; 0.8351 0.2871 0.2598", "Hf": "0.0398 0.3013 0.7258; 0.5398 0.3013 0.7258; 0.8073 0.5074 0.6801; 0.3073 0.5074 0.6801; 0.0822 0.8053 0.5970; 0.5822 0.8053 0.5970; 0.8512 0.0172 0.5436; 0.3512 0.0172 0.5436; 0.1259 0.3192 0.4629; 0.6259 0.3192 0.4629; 0.8911 0.5334 0.4101; 0.3911 0.5334 0.4101; 0.6734 0.8320 0.3255; 0.1734 0.8320 0.3255; 0.9329 0.0489 0.2789; 0.4329 0.0489 0.2789", "Zr": "0.0865 0.7586 0.7222; 0.5865 0.7586 0.7222; 0.8458 0.9760 0.6740; 0.3458 0.9760 0.6740; 0.1275 0.2750 0.5894; 0.6275 0.2750 0.5894; 0.8931 0.4900 0.5368; 0.3931 0.4900 0.5368; 0.1675 0.7910 0.4564; 0.6675 0.7910 0.4564; 0.4369 0.0032 0.4031; 0.9369 0.0032 0.4031; 0.2109 0.3011 0.3197; 0.7109 0.3011 0.3197; 0.9783 0.5092 0.2730; 0.4783 0.5092 0.2730"}}, "run_times": ["a crystal's r²SCAN+rVV10 relaxation in VASP, with steps from PET-MAD, 2 runs (12 atoms): 255 to 263 s each on 16 vCPUs (AMD EPYC).", "a search of the faces with the learned potential PET-MAD, 6 runs (48 to 96 atoms): 259 to 1,381 s each on 16 vCPUs (AMD EPYC, Intel Xeon).", "a film's r²SCAN+rVV10 relaxation in VASP, with steps from PET-MAD, 4 runs (48 to 96 atoms): 281 to 1,099 s each on 16 vCPUs (AMD EPYC, Intel Xeon).", "relaxations with the learned potential PET-MAD, 2 runs (48 to 96 atoms): 29 to 42 s each on 8 vCPUs (AMD EPYC, Intel Xeon).", "a film's single points in VASP, in r²SCAN+rVV10, r²SCAN, PBEsol and the LDA, with Bader's charges by critic2 (96 atoms): 1,734 s on 16 vCPUs (AMD EPYC).", "a film's one-shot HSE06 single point in VASP, after one in r²SCAN+rVV10 (96 atoms): 1,412 s on 32 vCPUs (Intel Xeon).", "a crystal's single points in VASP, in r²SCAN+rVV10, r²SCAN, PBEsol and the LDA, with Bader's charges by critic2 (24 atoms): 286 s on 8 vCPUs (AMD EPYC).", "a crystal's one-shot HSE06 single point in VASP, after one in r²SCAN+rVV10 (24 atoms): 229 s on 16 vCPUs (Intel Xeon).", "a crystal's single points in VASP, in r²SCAN+rVV10, r²SCAN, PBEsol and the LDA, with Bader's charges by critic2, 2 runs (12 atoms): 261 to 322 s each on 16 vCPUs (AMD EPYC).", "a crystal's one-shot HSE06 single point in VASP, after one in r²SCAN+rVV10, 2 runs (12 atoms): 180 to 210 s each on 8 vCPUs (AMD EPYC)."]}